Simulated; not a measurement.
{"formula": "Pt3AgZn6", "space_group": "P2_1/m", "property": "electric field gradients and quadrupole couplings", "method": {"name": "r²SCAN", "program": "dft", "known_error": "These runs use's own PAW data, which differ from the ground state's."}, "notes": ["The gradients are for atoms at rest. Vzz is the tensor's principal value of largest size. A coupling is the size of eQVzz/h, for the isotope's tabulated quadrupole moment Q (Stone, IAEA, INDC(NDS)-0833, 2021). A site's number counts its element's sites in the structure's order.", "Spin–orbit coupling is left out, which can move the gradients at and beside Pt. In our tests it moved some heavy elements' by next to nothing, and Bi's in Bi₂Se₃ by over half."], "caution": "Some of these results are doubtful; see the notes after them.", "values": {"sites": {"Pt1": {"Vzz_1e21_V_per_m2": 4.57, "asymmetry": 0.13, "Vzz_axis": "at 19° to its shortest bond (to Zn)"}, "Pt2": {"Vzz_1e21_V_per_m2": -5.64, "asymmetry": 0.45, "Vzz_axis": "towards a neighbouring Zn"}, "Pt3": {"Vzz_1e21_V_per_m2": 5.42, "asymmetry": 0.31, "Vzz_axis": "at 80° to its shortest bond (to Zn)"}, "Ag": {"Vzz_1e21_V_per_m2": -5.52, "asymmetry": 0.12}, "Zn1": {"Vzz_1e21_V_per_m2": 1.71, "asymmetry": 0.97, "isotope": "67Zn", "quadrupole_coupling_size_MHz": 5.04, "highest_NQR_line_MHz": 1.34}, "Zn2": {"Vzz_1e21_V_per_m2": 1.65, "asymmetry": 0.71, "isotope": "67Zn", "quadrupole_coupling_size_MHz": 4.88, "highest_NQR_line_MHz": 1.35}, "Zn3": {"Vzz_1e21_V_per_m2": 1.71, "asymmetry": 0.08, "isotope": "67Zn", "quadrupole_coupling_size_MHz": 5.04, "highest_NQR_line_MHz": 1.51}, "Zn4": {"Vzz_1e21_V_per_m2": -4.11, "asymmetry": 0.81, "isotope": "67Zn", "quadrupole_coupling_size_MHz": 12.1, "highest_NQR_line_MHz": 3.31}, "Zn5": {"Vzz_1e21_V_per_m2": -3.16, "asymmetry": 0.87, "isotope": "67Zn", "quadrupole_coupling_size_MHz": 9.32, "highest_NQR_line_MHz": 2.52}, "Zn6": {"Vzz_1e21_V_per_m2": 3.14, "asymmetry": 0.35, "isotope": "67Zn", "quadrupole_coupling_size_MHz": 9.27, "highest_NQR_line_MHz": 2.72}}}, "structure": {"cell": {"a": 7.292, "b": 4.456, "c": 9.491, "beta": 110.66}, "sites": [["Pt", "2e", 0.0806, 0.25, 0.2186], ["Pt", "2e", 0.3079, 0.25, 0.028], ["Pt", "2e", 0.6776, 0.25, 0.6309], ["Ag", "2e", 0.8857, 0.25, 0.4276], ["Zn", "2e", 0.0837, 0.25, 0.734], ["Zn", "2e", 0.2927, 0.25, 0.5187], ["Zn", "2e", 0.4842, 0.25, 0.3264], ["Zn", "2e", 0.4929, 0.25, 0.8292], ["Zn", "2e", 0.6958, 0.25, 0.1268], ["Zn", "2e", 0.8936, 0.25, 0.9273]], "relaxed_in": "r²SCAN", "starting_structure": "a guess, made by putting other elements into a known structure and scaling its cell"}, "ground_state": {"method": "r²SCAN", "program": "dft", "energy_above_hull_meV_per_atom": 67, "magnetic_order": "none"}, "notes_on_the_results": {"notes": ["At Pt1, a coarser mesh of k-points changes the gradient by 7%.", "By Löwdin's projections in the DFT code, Pt1's d orbitals hold 9.35 electrons, and dxy + dx²−y² − (dxz + dyz)/2 − dz² is −0.01, with z along the axis of Vzz; Pt2's d orbitals hold 9.37 electrons, and dxy + dx²−y² − (dxz + dyz)/2 − dz² is +0.05, with z along the axis of Vzz; Pt3's d orbitals hold 9.37 electrons, and dxy + dx²−y² − (dxz + dyz)/2 − dz² is 0.00, with z along the axis of Vzz. These counts move charge from anions to cations, so they compare only between sites with like neighbours, and to about 0.03 electron. A positive imbalance makes Vzz more positive, but uneven p orbitals, which aren't counted, often outweigh it.", "The gradient at Pt1, Pt2 and Pt3 is what is left of large parts that cancel.", "At Ag, Zn1, Zn2, Zn3, Zn4, Zn5 and Zn6, a coarser mesh of k-points may change the gradient by up to a quarter, or by 0.04 × 10²¹ V/m² where it is small.", "We haven't compared a gradient at Pt1, Pt2 and Pt3 with measurement, so the known error doesn't cover it.", "Where the asymmetry is near 1, Vzz's sign and axis say little."]}, "run_times": {"this_property": ["r²SCAN single point with electric field gradients (20 atoms, 630 k-points): 80 s on 16 vCPUs (Intel Xeon).", "r²SCAN single point with electric field gradients on a coarser k-mesh as a check (20 atoms, 320 k-points): 2.1 min on 4 vCPUs (Intel Xeon).", "r²SCAN single point (20 atoms, 320 k-points): 43 s on 16 vCPUs (Intel Xeon).", "Together these used 41 vCPU-minutes."]}}